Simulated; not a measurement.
{"formula": "CaPd2Al2", "space_group": "I4/mmm", "property": "plasma frequency and Fermi velocity", "method": {"name": "r²SCAN", "program": "The DFT code and BoltzTraP2 26.3.1", "known_error": "In our tests on 28 metals, its plasma frequencies missed the measured ones by 13% in the median and were mostly too high, most of all in the magnets Fe and FeSn, at 1.7 and 2.6 times the measured."}, "notes": ["BoltzTraP2 interpolated the bands from 187 irreducible k-points. The sums over the Fermi surface are at 300 K, without spin–orbit coupling. The plasma frequency is Drude's, unscreened. All electrons are taken to have one mean free path λ, which isn't calculated. Correlations that make electrons heavier are left out."], "caution": "The crystal's structure or ground state is in some doubt; see the notes after the results.", "structure": {"cell": {"a": 4.1, "c": 11.268}, "sites": [["Ca", "2a", 0, 0, 0], ["Pd", "4e", 0, 0, 0.3787], ["Al", "4d", 0, 0.5, 0.25]], "relaxed_in": "r²SCAN", "starting_structure": "a calculated one from the Alexandria database"}, "values": {"plasma_frequency_eV": 5.77, "rms_fermi_velocity_1e5_m_per_s": 7.58, "resistivity_times_mean_free_path_1e-16_ohm_m2": 11.8, "lowest_plasma_frequency_eV": 3.9, "highest_plasma_frequency_eV": 6.51, "resistivity_times_mean_free_path_along_best_axis_1e-16_ohm_m2": 9.16, "resistivity_times_mean_free_path_along_worst_axis_1e-16_ohm_m2": 27.8}, "ground_state": {"method": "r²SCAN", "program": "dft", "energy_above_hull_meV_per_atom": 53, "magnetic_order": "none"}, "notes_on_the_results": {"notes": ["The plasma frequency is 6.51 eV in the ab plane and 3.90 along c, with a root mean square of 5.77. On their own k-mesh, these sums have 0.42 states per eV and atom at the Fermi level.", "The resistivity times λ is 9.16 × 10⁻¹⁶ Ω m² in the ab plane and 27.8 along c, with a harmonic mean of 11.8.", "The remaining notes are on the crystal's structure and ground state.", "Another structure of this formula, one from Alexandria in space group P4/nmm, lies 24 meV per atom below the crystal."]}, "run_times": {"this_property": ["r²SCAN single point with band energies, 3 runs (5 atoms, 512 k-points): from 13 s (bands at 87 k-points) to 22 s (bands at 320 k-points) on 4 vCPUs (Intel Xeon), summing to 49 s.", "BoltzTraP2, band interpolation and Boltzmann transport, 2 runs (5 atoms, 5 bands): 8 s (87 irreducible k-points) and 13 s (187 irreducible k-points) on 4 vCPUs (AMD EPYC).", "Together these used 4.7 vCPU-minutes."]}}